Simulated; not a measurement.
{"formula": "Cr2NiPd9", "space_group": "P4/mmm", "property": "magnetic ground state among collinear orders", "method": {"name": "r²SCAN", "program": "dft", "known_error": "On metals of V to Ni other than oxides and halides in our tests, it told rightly whether a magnet has a net moment or is an antiferromagnet in 82 of 96, made strong magnets' net moments 14% too large on average, and gave moments to 13 of 22 that have no magnetic order. Its competing phases and elements may have used any of our builds. Put on one zero, their energies agreed within 0.13 meV per atom in nine of ten, but about one magnetic run in fifty ended in another state."}, "notes": ["The moments are spins alone, and a site's is that within a sphere whose radius is about 0.4 of its atom's shortest bond.", "r²SCAN puts the magnetic metals Cr, Fe and Co too low in energy beside many of their compounds, so one that has been made can seem unstable, most of all where that element is among its competing phases.", "Plain r²SCAN's moments in the antiferromagnetic metals that we tested were about right where the measured ones are large, but 1 to 2 μB too high where those are about 2 μB or less. Plain r²SCAN also gives moments, small or large, to many metals that have no magnetic order."], "caution": "Some of these results are doubtful; see the notes after them.", "values": {"magnetic_order": "antiferromagnetic", "kind_of_order_is_decided_in_this_method": true, "net_moment_μB_per_formula_unit": 0.0, "site_moments_μB": {"Cr": [3.38, -3.38], "Ni": [1.09, -1.09]}, "list_of_orders": [{"order": "the ground state's order (spins opposed in none of the Cr–Ni pairs at 3.87 Å, all of the Cr–Cr pairs at 3.87 Å and all at 3.91 Å)", "energy_meV_per_magnetic_atom": -91}, {"order": "spins opposed in all of the Cr–Ni pairs at 3.87 Å, all of the Cr–Cr pairs at 3.87 Å and all at 3.91 Å", "energy_meV_per_magnetic_atom": -58}, {"order": "spins opposed in none of the Cr–Ni pairs at 3.87 Å, all of the Cr–Cr pairs at 3.87 Å and none at 3.91 Å", "energy_meV_per_magnetic_atom": -39}, {"order": "parallel spins", "energy_meV_per_magnetic_atom": 0}]}, "structure": {"cell": {"a": 3.871, "c": 11.603}, "sites": [["Cr", "2g", 0, 0, 0.3305], ["Ni", "1a", 0, 0, 0], ["Pd", "1c", 0.5, 0.5, 0], ["Pd", "2e", 0, 0.5, 0.5], ["Pd", "2h", 0.5, 0.5, 0.3314], ["Pd", "4i", 0, 0.5, 0.1629]], "relaxed_in": "r²SCAN", "starting_structure": "a calculated one from the Alexandria database"}, "ground_state": {"method": "r²SCAN", "program": "dft", "energy_above_hull_meV_per_atom": 21}, "notes_on_the_results": {"notes": ["By their coarse meshes of k-points, the list's energies can be several meV off.", "Spins are parallel out to 3.83 Å, and opposed in all of the Cr–Cr pairs at 3.87 Å and in all of the Ni–Ni pairs at 3.87 Å.", "This is the lowest state found from 13 collinear starts. The list's distances and energies, per Cr or Ni atom, are from rougher runs with fewer k-points, on the structure relaxed from parallel spins. With the two compared states relaxed and with the full k-points, this state lies 87 meV per Cr or Ni atom below parallel spins. The list leaves out further states, from −5.6 up."]}}